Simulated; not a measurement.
{"formula": "LaIr4In", "space_group": "F-43m", "property": "Mössbauer parameters", "of": {"nucleus": "193Ir"}, "method": {"name": "r²SCAN", "program": "dft", "known_error": "These runs use's own PAW data, which differ from the ground state's."}, "notes": ["Spin–orbit coupling is left out, which can move the gradients at and beside Ir and In. In our tests it moved some heavy elements' by next to nothing, and Bi's in Bi₂Se₃ by over half."], "structure": {"cell": {"a": 7.584}, "sites": [["La", "4a", 0, 0, 0], ["Ir", "16e", 0.6242, 0.6242, 0.6242], ["In", "4c", 0.25, 0.25, 0.25]], "relaxed_in": "r²SCAN", "starting_structure": "a calculated one from the Alexandria database"}, "values": {"sites": {"Ir": {"isomer_shift_mm_per_s": 0.58, "quadrupole_splitting_mm_per_s": -3.04, "Vzz_1e21_V_per_m2": -19.7, "asymmetry": 0, "Vzz_axis": "along ⟨111⟩"}}}, "ground_state": {"method": "r²SCAN", "program": "dft", "energy_above_hull_meV_per_atom": 109, "magnetic_order": "none"}, "notes_on_the_results": {"notes": ["The parameters are for atoms at rest. Velocities are for the γ ray of 73 keV. The splitting has the sign of eQVzz, for the ground level's tabulated quadrupole moment Q of +751 mb (Stone, IAEA, INDC(NDS)-0833, 2021).", "By Löwdin's projections in the DFT code, Ir's d orbitals hold 7.96 electrons, and dxy + dx²−y² − (dxz + dyz)/2 − dz² is +0.32, with z along the axis of Vzz. These counts move charge from anions to cations, so they compare only between sites with like neighbours, and to about 0.03 electron. A positive imbalance makes Vzz more positive, but uneven p orbitals, which aren't counted, often outweigh it.", "The isomer shift is against Ir metal, from the density at the nucleus by a straight line that is fitted to the measured shifts of 7 sites. So few sites make the known error itself unsure, and five of them are complex ions, which we calculated in salts of our own choice."]}, "run_times": {"this_property": ["r²SCAN single point with electric field gradients (6 atoms, 15×15×15 k-mesh): 41 s on 4 vCPUs (Intel Xeon).", "r²SCAN single point with electric field gradients on a coarser k-mesh as a check (6 atoms, 12×12×12 k-mesh): 10 s on 4 vCPUs (Intel Xeon).", "r²SCAN single point (6 atoms, 9×9×9 k-mesh): 7 s on 4 vCPUs (AMD EPYC).", "Together these used 3.9 vCPU-minutes."]}}